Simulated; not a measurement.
{"formula": "LaSc3Pt2", "space_group": "Pmc2_1", "property": "electric field gradients and quadrupole couplings", "method": {"name": "r²SCAN", "program": "dft", "known_error": "These runs use's own PAW data, which differ from the ground state's."}, "notes": ["The gradients are for atoms at rest. Vzz is the tensor's principal value of largest size. A coupling is the size of eQVzz/h, for the isotope's tabulated quadrupole moment Q (Stone, IAEA, INDC(NDS)-0833, 2021). A site's number counts its element's sites in the structure's order.", "Spin–orbit coupling is left out, which can move the gradients at and beside Pt. In our tests it moved some heavy elements' by next to nothing, and Bi's in Bi₂Se₃ by over half."], "caution": "Some of these results are doubtful; see the notes after them.", "values": {"sites": {"La": {"Vzz_1e21_V_per_m2": 10.4, "asymmetry": 0.1, "isotope": "139La", "quadrupole_coupling_size_MHz": 52.0, "highest_NQR_line_MHz": 11.1}, "Sc1": {"Vzz_1e21_V_per_m2": 1.45, "asymmetry": 0.28, "isotope": "45Sc", "quadrupole_coupling_size_MHz": 7.73, "highest_NQR_line_MHz": 1.64}, "Sc2": {"Vzz_1e21_V_per_m2": 1.73, "asymmetry": 0.12, "isotope": "45Sc", "quadrupole_coupling_size_MHz": 9.19, "highest_NQR_line_MHz": 1.97}, "Sc3": {"Vzz_1e21_V_per_m2": -1.35, "asymmetry": 0.15, "isotope": "45Sc", "quadrupole_coupling_size_MHz": 7.18, "highest_NQR_line_MHz": 1.54}, "Pt1": {"Vzz_1e21_V_per_m2": -19.6, "asymmetry": 0.96, "Vzz_axis": "along a"}, "Pt2": {"Vzz_1e21_V_per_m2": -32.0, "asymmetry": 0.84, "Vzz_axis": "along b"}}}, "structure": {"cell": {"a": 4.559, "b": 8.616, "c": 6.847}, "sites": [["La", "2a", 0, 0.0723, 0], ["Sc", "2a", 0, 0.3439, 0.3645], ["Sc", "2b", 0.5, 0.1986, 0.6489], ["Sc", "2b", 0.5, 0.4297, 0.0245], ["Pt", "2a", 0, 0.3542, 0.7565], ["Pt", "2b", 0.5, 0.1715, 0.2661]], "relaxed_in": "r²SCAN", "starting_structure": "a calculated one from the Alexandria database"}, "ground_state": {"method": "r²SCAN", "program": "dft", "energy_above_hull_meV_per_atom": 24, "magnetic_order": "none"}, "notes_on_the_results": {"notes": ["By Löwdin's projections in the DFT code, Pt1's d orbitals hold 8.95 electrons, and dxy + dx²−y² − (dxz + dyz)/2 − dz² is +0.03, with z along the axis of Vzz; Pt2's d orbitals hold 8.97 electrons, and dxy + dx²−y² − (dxz + dyz)/2 − dz² is 0.00, with z along the axis of Vzz. These counts move charge from anions to cations, so they compare only between sites with like neighbours, and to about 0.03 electron. A positive imbalance makes Vzz more positive, but uneven p orbitals, which aren't counted, often outweigh it.", "The gradient at Pt1 and Pt2 is what is left of large parts that cancel.", "At La, Sc1, Sc2 and Sc3, a coarser mesh of k-points may change the gradient by up to a quarter, or by 0.04 × 10²¹ V/m² where it is small.", "We haven't compared a gradient at Pt1 and Pt2 with measurement, so the known error doesn't cover it.", "Where the asymmetry is near 1, Vzz's sign and axis say little."]}, "run_times": {"this_property": ["r²SCAN single point with electric field gradients (12 atoms, 700 k-points): 5.0 min on 4 vCPUs (Intel Xeon).", "r²SCAN single point with electric field gradients on a coarser k-mesh as a check (12 atoms, 320 k-points): 1.9 min on 4 vCPUs (Intel Xeon).", "r²SCAN single point (12 atoms, 320 k-points): 84 s on 4 vCPUs (AMD EPYC).", "Together these used 33 vCPU-minutes."]}}